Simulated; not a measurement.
{"formula": "TaCrAl", "space_group": "Imma", "property": "magnetocrystalline anisotropy and orbital moments", "method": {"name": "r²SCAN with spin–orbit coupling, in the projected form, by second variation, summed by tetrahedra, without the spins' canting", "program": "dft", "known_error": "On 20 ferromagnetic metals in our tests, given their measured structures and orders, it had the measured easy direction for 16 and the anisotropy constant within a factor of two for 10, but another order can reverse its sign. r²SCAN has no unique form for spins that can tilt. On 60 random magnets with small cells, in the DFT code but with smearing, older PAW data and coarser k-meshes, the spin–orbit part in its multicollinear form, which we trust less, differed from the projected form's by a median of 21%, and had the other sign for 6."}, "notes": ["With so heavy an element, second variation can be a third off a self-consistent result.", "The anisotropy is for 0 K, and includes the dipolar energy. We haven't tested the orbital moments against measurements.", "The remaining notes are on the crystal's structure and ground state.", "r²SCAN puts the magnetic metals Cr, Fe and Co too low in energy beside many of their compounds, so one that has been made can seem unstable, most of all where that element is among its competing phases.", "r²SCAN can give a metal moments that are too large, or that the real one lacks, and can choose the wrong order."], "structure": {"cell": {"a": 4.925, "b": 5.121, "c": 7.165}, "sites": [["Ta", "4e", 0, 0.25, 0.6316], ["Cr", "4c", 0.25, 0.25, 0.25], ["Al", "4a", 0, 0, 0]], "relaxed_in": "r²SCAN", "starting_structure": "a calculated one from the Alexandria database"}, "values": {"anisotropy_constant_MJ_per_m3": 5.39, "anisotropy_energy_meV_per_magnetic_atom": 1.5, "easy_axis": "c", "hard_axis": "b", "direction_is_clear_of_the_k_point_error": true, "orbital_moments_μB": {"spins along c": {"Cr": -0.055}, "spins along a": {"Cr": -0.049}}}, "ground_state": {"method": "r²SCAN", "program": "dft", "energy_above_hull_meV_per_atom": 57, "magnetic_order": "antiferromagnetic"}, "notes_on_the_results": {"notes": ["In the calculated order, spins are opposed in all of the Cr–Cr pairs at 2.46 Å. The real crystal's pattern can be another.", "Spin–orbit coupling is added to the collinear state by second variation. In r²SCAN the spin moments within atomic spheres are Cr ±2.22 μB.", "The easiest direction is c. Spins along a cost 1.52 meV per magnetic atom more, and along b, the hardest, 2.02. The barrier between the first two is K = 5.39 MJ/m³, to within about 0.16 from the k-points and how they are summed.", "In meV per magnetic atom, the energy along a less that along c is made of +1.47 from spin–orbit coupling in second variation with smearing, −0.01 from removing the smearing and +0.06 from the dipolar fields between the atoms (without a sample's shape). Half the change in each element's spin–orbit energy is Ta +1.11, Cr +0.36, Al +0.01. That splits what two elements cause together equally between them, and would add up to the first part if second order were exact.", "Orbital moments are means over a site's atoms, projected on orthogonalised (Löwdin) atomic orbitals, in second variation, and positive where parallel to the atom's spin.", "The dipolar part is summed over the spin density of the run without spin–orbit coupling. It leaves out each atom's field on itself, taking an atom to be all the points that lie nearest to it.", "In its projected form, r²SCAN sees the spin density only along the direction that is being tested, so a tilt of the spins away from that direction has no exchange field. Symmetry lets the spins cant when they lie along some of these directions. The projected form leaves out the energy of that canting, which can exceed the whole anisotropy, and reverse its sign.", "The finest k-mesh has 1,728 points. The directions' energies are summed on it by tetrahedra, which have no smearing but converge more slowly with the k-mesh. The density, the spin and orbital moments and the elements' shares have a Gaussian smearing of 0.1 eV. The PAW data and the cutoff, of 528 eV, are the defaults of the DFT code."]}, "run_times": {"this_property": ["r²SCAN single point (12 atoms, 216 k-points, spin-polarised): 59 s on 4 vCPUs (Intel Xeon).", "NumPy and SciPy, dipolar sum over the spin density: 10 s on 4 vCPUs (Intel Xeon).", "r²SCAN single point with force-theorem magnetic anisotropy, continued from the converged state (12 atoms, 216 k-points, 1,728-point k-mesh for the non-self-consistent bands, spin-polarised): 8.7 min on 4 vCPUs (Intel Xeon).", "Together these used 39 vCPU-minutes."]}}